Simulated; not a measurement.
{"step": "Rh(CH2CHCH2)(CO)2* → Rh(CO)2* + CH2CHCH2*", "covered_by": "CH2CHCH2*, 6 in the cell, or 3.8 a nm²", "face": "MnP-type RhSi(011)", "about": "Part of a network of reactions for the thermal atomic layer deposition of RhSi on itself. The slab was cut from the crystal at rev-vdW-DF2's lattice (a = 5.570, b = 3.107, c = 6.393 Å), and is 7.0 Å thick, with its lowest 50% of atoms held and Si outermost. In rev-vdW-DF2 it had the lowest surface energy of 38 endings of 9 low-index faces that aren't polar, each in its smallest cell, at chemical potentials midway between those of the film's equilibria with its two neighbouring solids. In rev-vdW-DF2's tests of this slab with Cl, CO and an adatom, a finer k-mesh than the energies' moved an energy of adsorption by up to 0.02 eV (1.2%), and more held layers by 0.05 eV (3.8%), where the percentages are of those energies' mean size. The film is taken to be this form of the crystal, though it may grow in another, or be amorphous.", "method": "Plane-wave PAW DFT in our DFT code. rev-vdW-DF2 made the structures and vibrations, from starts that learned potentials proposed, and r²SCAN+rVV10, optB88-vdW and RPBE are single points on those structures. optB88-vdW is close kin to rev-vdW-DF2, so their agreement shows little. RPBE has no dispersion, so it binds large fragments too weakly, to the slab and to each other. A star marks what is adsorbed. Energies are electronic, with no zero-point energy unless they say so. PET-MAD ran with D3 dispersion. The slab is Rh48Si48, with its lowest 48 atoms held, in a cell of 1.58 nm² by 25 Å, with a dipole correction. Its k-mesh is 2×2 shifted for structures and 2×2 shifted for energies, which are extrapolated from a Gaussian smearing of 0.2 eV. Each energy had a search for lower electronic states. rev-vdW-DF2's also tested for a magnet, and the other methods have spin only where it found one. In a bond or a structure the slab's atoms are marked (s) and the layer's (l), and z is from the slab's highest atom under the layer alone. Atoms count as bonded within 1.22 times the sum of their covalent radii plus 0.1 Å, and hollows of different stacking aren't told apart. Wavenumbers are with the slab held still, so by the reduced mass the stretch of a bond to one of its atoms is too low, by up to about half where that atom is much the lighter. The layer is held still too, so the stretch of a heavy atom's bond to one of its light atoms can be several times too low. The layer's copies are spectators, and whatever the equation names is added to them. Every structure has that same count, which stay whole on the slab but are arranged anew, and its energy is taken against the layer alone, as its own search arranged it, which needn't be the lowest way. What is added can squeeze the spectators into the rest of a small cell, which can cost more than on a wide face at this coverage. Only a metal atom that is added, bare or in a complex, may bond to spectators, and not if one of its ligands is their like. Any other bond to one counts as another species, and so as another step. Whether such a layer would form, or last at a process's temperature, isn't tested here. Each reactant and product is at its lowest found, in a cell of its own with the whole layer. But Rh(CH2CHCH2)(CO)2* was sought by landing the free molecule, so a lower form may lie behind a barrier. A path may pass through such a form, and the values still count from the given one.", "the_layer_alone_in_rev-vdW-DF2": {"copies_by_their_bonds": {"C to 1 Rh (×2); C to 1 Si": 3, "C to 1 Si": 2, "C to 1 Rh; C to 1 Si (×2)": 1}}, "search": "The learned potential PET-MAD began 32 scans, tried tops in 64 further arrangements of the spectators, and refined the lowest. Another search began from a low pose of Rh(CH2CHCH2)(CO)2* that DFT had relaxed. DFT tried only the lowest few paths, and a lower one may exist. Moves between sites, of the spectators too, are taken to be faster than the step.", "known_errors": ["Against 15 barriers of small molecules on Ru, Rh, Ir and NiAl, derived from measurements (three are those of functionals that match molecular beams, one of them RPBE), the mean absolute error was 0.41 eV (46% of the mean size) in rev-vdW-DF2, 0.50 (55%) in r²SCAN+rVV10, 0.35 (39%) in optB88-vdW and 0.16 (18%) in RPBE. On average rev-vdW-DF2 put the 7 from the gas 0.56 eV (77%) too low, the 5 splittings on the surface 0.29 eV (31%) too low and the 3 recombinations 0.28 eV (22%) too high. In rev-vdW-DF2, 29 differences between them of over 0.2 eV (0.87 on average) were 58% off, and 86% had the right sign. So rev-vdW-DF2 missed our pass mark (0.2 eV and 25%, with differences under 50% off and 85% right in sign). RPBE met it. Trends between faces are barely tested. No measured case had a halogen, a precursor or a large ligand, or was on Mo or a silicide.", "In all 26 whole reactions that were checked against tabulated enthalpies (of metal halides, carbonyls and RuO₄), all four methods put the way from the gaseous precursor to the film too far uphill, by a mean 1.6 to 1.9 eV a molecule (47% to 57% of the mean size). Their spread doesn't show this error, and how it's shared among the steps is unknown.", "That check is of clean faces. Among spectators only two values were checked, water's binding among O on Ru and CO's barrier to burning among O on Rh (with 0.44 of a layer, against the measured 0.5), and the mean absolute error was 0.18 eV (20% of the mean size) in rev-vdW-DF2, 0.33 (37%) in r²SCAN+rVV10, 0.18 (21%) in optB88-vdW and 0.27 (30%) in RPBE. These are too few for a pass.", "A lower arrangement may exist. A fragment that is no step's reactant has seldom had such a start.", "Of 161 random states and tops on covered faces, a search twice as long from another seed found one lower by over 0.1 eV for 29 (18%), by 1.12 eV at most, and only a higher one for 25. It found one for 1 of the 2 that had none.", "In 14 random cases with no spin in the narrower cells, VASP's r²SCAN+rVV10 gave the saddles' heights over their two ends within 0.008 eV of this program's on average (1.0% of their mean size), and 0.04 eV at worst."], "outcome": "The top is a saddle that was converged on DFT's forces, with a negative curvature along its mode. DFT relaxations from its two sides gave the structures before and after it. Those could stop at 0.05 eV/Å, so either may be a shelf and no true minimum.", "top_above_the_reactants_eV": {"covered": {"rev-vdW-DF2": 0.45, "r²SCAN+rVV10": 0.52, "optB88-vdW": 0.31, "RPBE": 0.01, "range": "0.51 eV, 158% of their mean size (0.21 eV without RPBE)"}, "clean": {"rev-vdW-DF2": 0.15, "r²SCAN+rVV10": 0.16, "optB88-vdW": 0.06, "RPBE": -0.15}}, "top_above_the_free_molecule_eV": {"covered": {"rev-vdW-DF2": -1.26, "r²SCAN+rVV10": -1.61, "optB88-vdW": -1.32, "RPBE": 1.13, "range": "2.74 eV, 206% of their mean size (0.35 eV without RPBE)", "signs": "differ, but only by RPBE's"}, "clean": {"rev-vdW-DF2": -2.68, "r²SCAN+rVV10": -2.99, "optB88-vdW": -2.68, "RPBE": -1.18}}, "rise_of_the_top_from_the_clean_face_eV": {"rev-vdW-DF2": 1.41, "r²SCAN+rVV10": 1.38, "optB88-vdW": 1.36, "RPBE": 2.31, "range": "0.95 eV, 59% of their mean size (0.05 eV without RPBE)", "signs": "agree"}, "rates": {"about": "By transition-state theory, at kT/h over the highest in free energy of the top and the two sides, with no tunnelling, diffusion or count of equivalent paths. Where two fragments meet, a constant is per site, and is to be multiplied by both coverages. The adsorbate's atoms vibrate harmonically on a rigid slab, with imaginary modes and those under 50 cm⁻¹ raised to that, which understates the entropy of what is loosely bound. They leave out the layer's own vibrations and the entropy of its arrangements. The products apart have no energy here, so no rise to them is counted.", "°C": [200, 300, 400], "forward": {"rev-vdW-DF2_zero_point_change_to_the_top_eV": -0.07, "rev-vdW-DF2_prefactor_over_the_top_at_300_°C_per_s": "1.4e+14", "log10_rate_constant_per_s": {"rev-vdW-DF2": [9.9, 10.8, 11.3], "r²SCAN+rVV10": [9.2, 10.2, 10.8], "optB88-vdW": [11.4, 12.0, 12.4], "RPBE": [13.0, 13.1, 13.1], "range": [3.8, 2.9, 2.3], "range_without_RPBE": [2.2, 1.8, 1.6]}}, "from_the_gas": {"about": "Of an ideal gas that is trapped at every collision, and then either leaves or takes this step, on 15 sites a nm². It assumes a free way to where the path begins, which may be a ready hole in the layer, so the real chance may be orders of magnitude lower.", "collisions_per_site_and_s_at_10_Pa": [5700.0, 5200.0, 4800.0], "log10_chance_per_collision_if_the_way_in_is_free": {"rev-vdW-DF2": [0.0, 0.0, 0.0], "r²SCAN+rVV10": [0.0, 0.0, 0.0], "optB88-vdW": [0.0, 0.0, 0.0], "RPBE": [-21.2, -18.8, -17.1], "range": [21.2, 18.8, 17.1], "range_without_RPBE": [0.0, 0.0, 0.0]}}}, "in_rev-vdW-DF2": {"apart": {"Rh(CH2CHCH2)(CO)2*": "Rh to 4 Rh and 2 Si; C to 1 Si; C to 1 Rh (×2)"}, "along_the_path": {"before": {"eV_against_the_top_on_the_structures_mesh": -0.43, "parting_Rh1–C5_Å": 2.33, "bonded": "Rh to 4 Rh and 2 Si; C to 1 Si; C to 2 Rh; C to 1 Rh"}, "top": {"eV_against_the_top_on_the_structures_mesh": 0.0, "parting_Rh1–C5_Å": 3.21, "bonded": "Rh to 4 Rh and 2 Si; C to 1 Si; C to 1 Rh"}, "after": {"eV_against_the_top_on_the_structures_mesh": 0.0, "parting_Rh1–C5_Å": 3.33, "bonded": "Rh to 4 Rh and 2 Si; C to 1 Si; C to 1 Rh"}}, "at_the_top": {"bonds_to_the_slab_Å": {"Rh1–Si(s)": [2.36, 2.36], "Rh1–Rh(s)": [2.73, 2.79, 2.79, 2.8], "C2–Si(s)": [1.98], "C12–Rh(s)": [2.0]}, "own_bonds_Å": {"C2–C5": 1.5, "C5–C7": 1.34, "Rh1–C10": 1.88, "C10–O11": 1.17, "Rh1–C12": 2.02, "C12–O13": 1.18}, "bader_charge_e": -1.36, "bader_charges_e": {"Rh1": -0.17, "C2": -0.59, "C5": -0.04, "C7": -0.04, "C10": 0.88, "O11": -1.14, "C12": 0.77, "O13": -1.11}, "work_function_eV": {"the_layer_alone": 4.11, "with_it": 4.34}, "wavenumbers_cm-1": "45 72 94 103 140 144 161 168 191 201 251 266 280 345 358 364 431 474 477 483 644 697 899 919 980 1020 1098 1178 1315 1385 1412 1625 1770 1897 2933 3022 3055 3080 3138", "to_the_nearest_spectators_Å": ["H4–H(l) 1.92", "O13–H(l) 2.15", "H3–H(l) 2.17"], "structure_Å": "Rh1 0.00 0.00 0.64; C2 1.83 -1.96 2.41; H3 2.85 -2.33 2.66; H4 1.16 -2.82 2.52; C5 1.42 -0.90 3.37; H6 2.06 -0.01 3.46; C7 0.33 -0.93 4.16; H8 -0.36 -1.78 4.14; H9 0.09 -0.10 4.82; C10 0.69 1.50 1.52; O11 1.10 2.27 2.30; C12 -1.91 -0.27 1.25; O13 -2.31 -0.35 2.37; Si(s) -0.16 0.02 -1.72; Rh(s) -2.46 -0.24 -0.67; Rh(s) 1.91 1.19 -1.00; Rh(s) -0.83 2.24 -0.80; Rh(s) -0.44 -2.28 -0.79; Si(s) 1.77 -1.56 0.48; H(l) 1.12 -4.73 2.37; H(l) -3.30 -2.23 2.04; H(l) 2.96 -4.19 1.55"}}, "notes": ["Where a top lies below the reactants or the products, the barrier is only the rise to the higher of those.", "In RPBE the reactant lies above the free molecule at this structure, so barriers and rates from that state mean little there."], "doubts": ["The barrier to getting through the layer from the gas has no estimate here, and may be what limits this step.", "Some of these results are doubtful; see the notes after them."], "notes_on_the_results": {"doubts": ["On a rigid slab the saddle has no imaginary mode, so its lowest one is left out of the rates.", "The top, with the layer, moves an atom of the slab by about 0.9 Å, so it doesn't simply lie on the face as that was cut."]}, "run_times": ["a search for a fragment's layers with the learned potential PET-MAD (208 atoms): 9,397 s on 16 vCPUs (AMD EPYC).", "anneals by molecular dynamics, and relaxations with a learned potential, and not DFT (144 atoms): 62 s on one shared H100.", "relaxations with a learned potential, and not DFT (144 atoms): 2 s on one shared H100.", "rev-vdW-DF2 relaxation of a slab in our DFT code, 5 runs (144 atoms): 214 to 546 s each on 16 vCPUs (AMD EPYC, Intel Xeon).", "rev-vdW-DF2 single point on a slab in our DFT code, with a search for lower electronic states, 3 runs (144 to 157 atoms): 33 to 558 s each on 16 vCPUs (AMD EPYC, Intel Xeon).", "a search for a fragment's poses with the learned potential PET-MAD (109 atoms): 1,769 s on 16 vCPUs (AMD EPYC).", "a search for a step's saddles with the learned potential PET-MAD, 3 runs (109 to 157 atoms): 1,988 to 4,818 s each on 16 vCPUs (AMD EPYC, Intel Xeon).", "a search for a fragment's poses among spectators with the learned potential PET-MAD (157 atoms): 2,795 s on 16 vCPUs (AMD EPYC).", "rev-vdW-DF2 search for a saddle and its ends in our DFT code, with the learned potential PET-MAD choosing the steps, 2 runs (157 atoms): 1,887 to 2,131 s each on 16 vCPUs (Intel Xeon).", "r²SCAN+rVV10 single point on a slab in our DFT code, with a search for lower electronic states, 2 runs (144 to 157 atoms): 297 to 416 s each on 16 vCPUs (AMD EPYC, Intel Xeon).", "optB88-vdW single point on a slab in our DFT code, with a search for lower electronic states, 2 runs (144 to 157 atoms): 72 to 92 s each on 16 vCPUs (AMD EPYC, Intel Xeon).", "RPBE single point on a slab in our DFT code, with a search for lower electronic states, 2 runs (144 to 157 atoms): 48 to 59 s each on 16 vCPUs (AMD EPYC, Intel Xeon).", "rev-vdW-DF2 force constants of an adsorbate by finite differences in our DFT code, 3 runs (157 atoms): 825 to 1,470 s each on 16 vCPUs (Intel Xeon)."]}